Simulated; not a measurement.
{"formula": "Rb2CeCu3F12", "space_group": "Cm", "property": "refractive index and optical absorption", "method": {"name": "r²SCAN by independent particles, moved to HSE06's gap, without excitons, local fields, phonons or spin–orbit coupling", "program": "dft", "known_error": "We have no test on magnets, and in our tests on 54 other crystals with direct gaps over 1.2 eV, it missed the refractive index measured below the gap by 3% on average."}, "notes": ["The onsets share the error of HSE06's gap. In our tests on 44 magnetic insulators of 3d metals, HSE06 missed the measured gap, mostly an edge of absorption, by 0.7 eV on average, and was usually too wide.", "Coordinates of k are in the reciprocal axes of the conventional cell.", "The remaining notes are on the crystal's structure and ground state.", "r²SCAN can choose the wrong magnetic order, or give one to a crystal that really has none."], "caution": "Some of these results are doubtful; see the notes after them.", "values": {"refractive_index_at_long_wavelengths": 1.57, "electronic_permittivity": 2.46, "refractive_index_at_589_nm": 1.61, "refractive_index_at_589_nm_by_polarisation": {"at 45° from c": 1.59, "along b": 1.62, "at 12° from a": 1.63}, "birefringence_at_long_wavelengths": 0.055, "birefringence_at_589_nm": 0.043, "abbe_number": 14, "onset_of_direct_absorption_at_1_per_μm_eV": 3.2, "onset_above_band_gap_eV": 0.02, "onset_of_direct_absorption_at_10_per_μm_eV": 3.31, "direct_absorption_at_589_nm_per_μm": 0, "efficiency_of_an_ideal_solar_cell_0.5_μm_thick_by_direct_absorption_percent": 2.8}, "structure": {"cell": {"a": 12.478, "b": 7.15, "c": 7.718, "beta": 122.8}, "sites": [["Rb", "2a", 0, 0, 0], ["Rb", "2a", 0.2177, 0, 0.6575], ["Ce", "2a", 0.5937, 0, 0.8506], ["Cu", "2a", 0.577, 0, 0.3353], ["Cu", "4b", 0.3245, 0.2503, 0.322], ["F", "2a", 0.2771, 0, 0.328], ["F", "2a", 0.4845, 0, 0.9964], ["F", "2a", 0.6913, 0, 0.6879], ["F", "2a", 0.8215, 0, 0.2222], ["F", "4b", 0.182, 0.3071, 0.337], ["F", "4b", 0.1878, 0.2281, 0.9632], ["F", "4b", 0.4437, 0.2094, 0.6649], ["F", "4b", 0.4746, 0.2004, 0.3292]], "relaxed_in": "r²SCAN", "starting_structure": "a calculated one from the Alexandria database"}, "ground_state": {"method": "r²SCAN", "program": "dft", "energy_above_hull_meV_per_atom": 47, "magnetic_order": "ferrimagnetic"}, "notes_on_the_results": {"notes": ["Every transition is moved up by 2.34 eV, which makes the least direct gap 3.18 eV, as in HSE06. That is also its band gap.", "The transition across r²SCAN's least direct gap, at a point near k = (0.01, 0.32, 0.06), is forbidden or nearly so: its Kane energy 2|p|²/m is under 0.01 eV. No transition at that point up to 3.0 eV higher has a mean Kane energy of 1 eV.", "Some polarisation reaches 1 per μm at 3.18 eV, and at 3.28 eV all of them do, a spread of 0.09 eV. The first polarisation lies at 9° from c and the last at 8° from a, 75° apart.", "Up to 10 eV, the mean ε₂, smoothed by 0.1 eV, has 5 peaks, of which the lowest in energy and the most prominent are 1.2 at 3.4 eV, 1.3 at 5.1 eV, 1.1 at 7.3 eV and 0.86 at 8.7 eV.", "Sunlight (AM1.5G) offers 1.1 mA/cm² above the band gap of 3.18 eV, of which a film 500 nm thick on a mirror, with no reflection at its front, absorbs 1.1. With only the radiative loss of a perfect absorber with that gap, a film's efficiency would be 2.8%. That is as uncertain as the absorption near the edge.", "The shift exceeds the gap that it corrects, so the strength of the absorption near the edge is uncertain. Where that absorption is strong, the index is uncertain too, even at long wavelengths. In a magnet one shift for all transitions is crude, and those within an ion's own shell, which colour many such crystals, are missing. r²SCAN misplaces the f levels of Ce, so the transitions from or to them are unreliable.", "The remaining notes are on the crystal's structure and ground state.", "The crystal's relaxation began in space group R-3m with 18 atoms in the primitive cell, and didn't keep that symmetry.", "Without a U, the gap in r²SCAN of a compound with moments on an open d shell can be several times too narrow."]}, "run_times": {"this_property": ["HSE06 single point with band energies (18 atoms, 3×3×3 k-mesh, bands at 9 k-points, spin-polarised): 7.5 min on 16 vCPUs (Intel Xeon).", "r²SCAN single point with independent-particle optics, 2 runs (18 atoms, 168 k-points, spin-polarised): 4.2 min (1 k-point for the optics, 37 empty bands) and 14 min (72 empty bands, k·p interpolation between the k-points) on 16 vCPUs.", "Together these used 6.9 vCPU-hours."]}}